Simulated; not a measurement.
{"formula": "Cr4RuRh", "space_group": "F-43m", "property": "plasma frequency and Fermi velocity", "method": {"name": "r²SCAN", "program": "The DFT code and BoltzTraP2 26.3.1", "known_error": "In our tests on 28 metals, its plasma frequencies missed the measured ones by 13% in the median and were mostly too high, most of all in the magnets Fe and FeSn, at 1.7 and 2.6 times the measured."}, "notes": ["BoltzTraP2 interpolated the bands from 428 irreducible k-points. The sums over the Fermi surface are at 300 K, without spin–orbit coupling. The plasma frequency is Drude's, unscreened. All electrons are taken to have one mean free path λ, which isn't calculated. Correlations that make electrons heavier are left out.", "These are the figures of the magnetic order that is given, and can change much with that order.", "The remaining notes are on the crystal's structure and ground state.", "r²SCAN puts the magnetic metals Cr, Fe and Co too low in energy beside many of their compounds, so one that has been made can seem unstable, most of all where that element is among its competing phases."], "caution": "The crystal's structure or ground state is in some doubt; see the notes after the results.", "structure": {"cell": {"a": 6.626}, "sites": [["Cr", "16e", 0.6253, 0.6253, 0.6253], ["Ru", "4a", 0, 0, 0], ["Rh", "4c", 0.25, 0.25, 0.25]], "relaxed_in": "r²SCAN", "starting_structure": "a calculated one from the Alexandria database"}, "values": {"plasma_frequency_eV": 4.5, "rms_fermi_velocity_1e5_m_per_s": 3.51, "resistivity_times_mean_free_path_1e-16_ohm_m2": 10.0}, "ground_state": {"method": "r²SCAN", "program": "dft", "energy_above_hull_meV_per_atom": 224, "magnetic_order": "antiferromagnetic", "kind_of_order_is_decided_in_this_method": false}, "notes_on_the_results": {"notes": ["On their own k-mesh, these sums have 0.76 states per eV and atom at the Fermi level.", "The remaining notes are on the crystal's structure and ground state.", "The magnetic order is undecided, since the lowest states are too close to rank with confidence. DFT often gives a metal weak moments that the real one lacks, so this one's may not be real."]}, "run_times": {"this_property": ["r²SCAN single point with band energies, 3 runs (6 atoms, 11×11×11 k-mesh, spin-polarised): from 18 s (bands at 171 k-points) to 32 s (bands at 320 k-points) on 16 vCPUs (AMD EPYC), summing to 77 s.", "BoltzTraP2, band interpolation and Boltzmann transport, 2 runs (6 atoms, 12 bands): 12 s (171 irreducible k-points) and 15 s (428 irreducible k-points) on 4 vCPUs (AMD EPYC).", "Together these used 22 vCPU-minutes."]}}